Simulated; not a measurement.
{"formula": "BaSrCu2Se2F2", "space_group": "P4mm", "property": "Seebeck coefficient against doping and temperature", "of": {"carriers": "holes"}, "method": {"name": "Boltzmann equation at a constant relaxation time, on r²SCAN's bands with spin–orbit coupling", "program": "The DFT code and BoltzTraP2 26.3.1", "known_error": "In our only tests with gaps over 1 eV in r²SCAN, on three oxides and TiCoSb, whose gaps reach 2.2 eV, it fell short of all 14 measured coefficients, typically by a third. Our checks add no k-points between the lines that a note describes, so a value can occasionally be off by several times what they show, above all where many bands cross near an edge, as in a supercell."}, "notes": ["Each mass is that of one parabolic band with as many holes and the same conductivity or Seebeck coefficient.", "While one sign of carrier conducts, the coefficient depends on how the relaxation time changes with energy, and not on its length. The second set of values has scattering in proportion to the density of states, which in doped crystals missed measurements by more, nearly always falling short, and sometimes had the wrong sign.", "The highest power factor is sought among the dopings of 10¹⁷ to 10²¹ per cm³ that give the coefficient the carriers' own sign, and leave the Fermi level within 0.5 eV of the gap.", "Doping only moves the Fermi level in the static crystal's bands, which is crude at 10²¹ per cm³. Phonon drag and polarons are left out, and whether the crystal can be so doped or so heated isn't calculated.", "The remaining notes are on the crystal's structure and ground state.", "r²SCAN puts Cu's and Ag's filled d levels too high, so such a compound's gap is typically 0.6 to 1.1 eV too narrow, and can close."], "caution": "Some of these results are doubtful; see the notes after them.", "structure": {"cell": {"a": 4.134, "c": 9.022}, "sites": [["Ba", "1a", 0, 0, 0], ["Sr", "1b", 0.5, 0.5, 0.3323], ["Cu", "2c", 0.5, 0, 0.659], ["Se", "1a", 0, 0, 0.501], ["Se", "1b", 0.5, 0.5, 0.8199], ["F", "2c", 0.5, 0, 0.1803]], "relaxed_in": "r²SCAN", "starting_structure": "a calculated one from the Open Quantum Materials Database"}, "values": {"net_doping_per_cm3": [1e+18, 1e+19, 1e+20, 1e+21], "seebeck_coefficient_microvolt_per_K": {"300 K": [577, 380, 198, 66], "600 K": [680, 482, 288, 110], "900 K": [726, 527, 330, 140]}, "seebeck_coefficient_with_scattering_by_density_of_states_microvolt_per_K": {"300 K": [517, 321, 140, 51], "600 K": [622, 425, 234, 82], "900 K": [678, 480, 285, 107]}, "seebeck_coefficient_by_axis_microvolt_per_K": {"a": {"300 K": [577, 380, 198, 66], "600 K": [680, 482, 288, 110], "900 K": [726, 527, 330, 140]}, "c": {"300 K": [492, 296, 128, 104], "600 K": [659, 462, 282, 170], "900 K": [761, 565, 374, 206]}}, "conductivity_over_relaxation_time_1e18_per_ohm_m_s": {"300 K": [0.024, 0.23, 2.2, 20], "600 K": [0.021, 0.21, 2.0, 18], "900 K": [0.019, 0.19, 1.8, 17]}, "conductivity_over_relaxation_time_by_axis_1e18_per_ohm_m_s": {"a": {"300 K": [0.035, 0.35, 3.3, 30], "600 K": [0.031, 0.31, 3.0, 28], "900 K": [0.028, 0.28, 2.8, 25]}, "c": {"300 K": [0.00022, 0.0021, 0.014, 0.076], "600 K": [0.00012, 0.0012, 0.011, 0.1], "900 K": [0.00011, 0.0011, 0.011, 0.12]}}, "undoped_seebeck_coefficient_microvolt_per_K": {"900 K": -595}, "undoped_seebeck_coefficient_with_scattering_by_density_of_states_microvolt_per_K": {"900 K": -950}, "undoped_seebeck_coefficient_by_axis_microvolt_per_K": {"a": {"900 K": -520}, "c": {"900 K": -1076}}, "undoped_conductivity_over_relaxation_time_1e18_per_ohm_m_s": {"900 K": 0.00014}, "undoped_conductivity_over_relaxation_time_by_axis_1e18_per_ohm_m_s": {"a": {"900 K": 0.00018}, "c": {"900 K": 5.6e-05}}, "undoped_carriers_of_each_sign_per_cm3": {"900 K": 1600000000000000.0}, "fermi_level_below_the_valence_band_top_eV": {"300 K": [-0.11, -0.05, 0.02, 0.15], "600 K": [-0.28, -0.16, -0.03, 0.14], "900 K": [-0.47, -0.29, -0.11, 0.12]}, "conductivity_mass_in_electron_masses": {"300 K": [1.2, 1.2, 1.3, 1.4], "600 K": [1.4, 1.4, 1.4, 1.5], "900 K": [1.5, 1.5, 1.5, 1.7]}, "seebeck_mass_in_electron_masses": {"300 K": [1.9, 1.9, 2.0, 2.3], "600 K": [2.1, 2.1, 2.1, 2.0], "900 K": [2.0, 2.0, 2.0, 1.9]}, "highest_power_factor_over_relaxation_time_1e10_W_per_m_K2_s": {"300 K": 11, "600 K": 25, "900 K": 35}, "doping_at_that_power_factor_per_cm3": {"300 K": 5e+20, "600 K": 5e+20, "900 K": 7e+20}, "seebeck_coefficient_at_that_power_factor_microvolt_per_K": {"300 K": 109, "600 K": 158, "900 K": 174}, "gap_of_these_bands_eV": 1.76}, "ground_state": {"method": "r²SCAN", "program": "dft", "energy_above_hull_meV_per_atom": 6, "magnetic_order": "none"}, "notes_on_the_results": {"notes": ["The bands have a gap of 1.76 eV, against a gap of 1.81 eV without spin–orbit coupling.", "Within 0.3 eV of their top, the valence bands have maxima at Γ (one valley) and at Γ (one valley, 0.08 eV lower).", "The sums count the calculated bands' states within 1.2 eV of the band edges, with BoltzTraP2's limit on the Fermi function's argument (fd._FD_XMAX) set to 60. For the second set, our script finds the mean squared velocity at each energy in bins of 0.005 meV, on up to eight randomly shifted k-meshes.", "BoltzTraP2 interpolated the bands from 425 k-points that symmetry leaves distinct, and misses further points near the edges by about 1 meV. The crystal's lattice planes lie up to 9.0 Å apart, so each k-point near a band edge was put on a line of 16 across the zone, at right angles to those planes. As a check, the sums were repeated with lines of half as many, and with a Fourier series that is smoother from one line to the next, each time with other random shifts. That changes the given tables of Seebeck coefficients and conductivities by 2% or less, with a coefficient's size taken as at least 86 μV/K and at most 500.", "The undoped values hang on the gap, and the coefficient above all on the assumption that electrons and holes have the same relaxation time. At 900 K they hold only for a perfect crystal, since a real one's defects can outnumber so few carriers. At 300 and 600 K so few carriers cross the gap that they aren't given.", "The values without an axis are for grains of all orientations side by side. It can conduct under 5% as well along c as it does at best, so the coefficient there is of little use."]}, "run_times": {"this_property": ["r²SCAN+SOC single point with band energies, 3 runs (8 atoms, 64 k-points): from 7 s (bands at 40 k-points) to 22 s (bands at 62 k-points) on 16 vCPUs, summing to 38 s.", "r²SCAN+SOC single point with band energies, 2 runs (8 atoms, 64 k-points, bands at 151 k-points): 1.7 to 2.9 min each on 4 vCPUs (Intel Xeon).", "BoltzTraP2, band interpolation and Boltzmann transport, 3 runs (8 atoms, 16 bands): from 18 s (233 irreducible k-points) to 22 s (425 irreducible k-points) on 4 vCPUs (AMD EPYC), summing to 60 s.", "BoltzTraP2, band interpolation and search for valleys (8 atoms, 16 bands, 129 irreducible k-points): 3 s on 4 vCPUs (AMD EPYC).", "Together these used 33 vCPU-minutes."]}}